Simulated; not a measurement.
{"film": "amorphous CaMgSi₂O₆", "guest": "Co", "charge": "+2", "method": "Plane-wave PAW DFT in our DFT code, at Γ, in fixed periodic cells with one added atom of the guest. Many starts were proposed by a learned potential, and r²SCAN found every structure here, with a cutoff of 330 eV, coarse grids and a held total spin. Energies are single points at those structures, with a free spin and the program's search for lower electronic states, in r²SCAN, r²SCAN+rVV10 and PBEsol at 570 eV, and in HSE06 and DD-PBE0 at 510 eV. (The cutoffs are smooth, and the program's warnings quote their upper ends, 10% higher.) Another method may prefer another site, spin or path than r²SCAN's. DD-PBE0 is PBE0 with 1/ε∞ of exact exchange, here 0.38. A full shell with a wide gap was tested for a magnetic state only in r²SCAN. There is no spin–orbit coupling, and no thermal or zero-point term. A cell's highest filled and lowest empty Kohn–Sham levels are given where they lie at the guest, shifted for its images, which can put them outside the gap.", "cells": "The film is modelled by 6 periodic cells, with no surface, which were chosen from 8 for a low energy, a wide gap and few dangling bonds. First the learned potential PET-MAD-S 1.6 quenched them from the melt at a median rate of about 70 K/ps, with springs to keep hot anions from pairing. r²SCAN, in an earlier build of our DFT code, then aged each by keeping whichever of over 100 local disturbances lowered it, and r²SCAN+rVV10 relaxed it to zero stress. This record uses 2 of them.", "check_against_measurements": "This film and charge haven't been checked. In the method's main check, which it missed, singly charged ions' barriers in SiO₂ and As₂Se₃ were about a quarter too low. Six looser comparisons were from 56% too low to 31% too high, and four disputed or doubtful measurements were missed by factors of 2 to 9.", "known_errors": "Cells' barriers scatter by a median 21% of their mean. A missed chain leaves a barrier too high, and a missed site too low. Searched twice as hard from another seed, 11 barriers under 2.8 eV moved by a mean of 7% (37% at worst). Higher ones are usually too high: 11 moved by a mean of 12% (39% at worst), mostly downwards. The RPA, at r²SCAN's structures, differed from 113 full shells' barriers by a mean of 4%, and VASP's r²SCAN from 14 barriers by 1%. In cells four times as large, 9 barriers at charge +1 moved by a mean of 1.4%, and 3 other saddles weren't found again. Real films have rarer and deeper traps, and other defects, than a few small cells do.", "film_alone": {"atoms_in_a_cell": {"Ca": 11, "Mg": 11, "O": 66, "Si": 22}, "density_g_per_cm3": 2.88, "r²SCAN_permittivity_at_Γ_as_a_median_of_three_cells": {"static": 7.91, "optical": 2.63}, "gap_at_Γ_eV": {"r²SCAN": 4.8, "r²SCAN+rVV10": 4.7, "PBEsol": 4.13, "HSE06": 5.9, "DD-PBE0": 7.95}}, "definitions": "A cell's barrier is the highest top on the lowest chain of hops found that takes the guest from its lowest site to a site at least 10 Å away, and counts from the lowest site. The search, in r²SCAN, pulled the guest from the low sites in many directions, ran elastic bands between some of them, converged the saddles that mattered, and relaxed to both sides of each. The other methods were run only at the first site and r²SCAN's one or two highest tops, so they can miss their own highest. It's that atom's own barrier, with no field and no other defect. The charge is the whole cell's, and the barrier has no correction for its images. The film's strain energy is that of its atoms as they stand, with the guest taken away, over the untouched film. Its lasting change compares the last site with the first, each emptied and relaxed. Two of the film's atoms count as bonded up to 0.33 Å over their covalent radii's sum, unless both are Si, Ge, B or P and they share two or more N, O or C neighbours. A bond is listed as broken or made only if their distance also changes by over 0.5 Å, and a metal's contacts with metals, Si or Ge aren't listed.", "this_charge's_mean_energy_over_the_stablest_at_mid-gap_eV": {"r²SCAN": 0.0, "HSE06": 0.0}, "methods_spread_percent_of_r²SCAN's": 12, "methods_agree_on_the_cells'_order": true, "rates": {"about": "log₁₀ of the rate a second of such a move, from each method's mean barrier, with an assumed prefactor of 10¹³ a second, no field, and the film and the charge unchanged. An error of 0.2 eV is 1.5 powers of ten at 400 °C.", "100 °C": {"r²SCAN": -17.1, "r²SCAN+rVV10": -17.1, "PBEsol": -13.9, "HSE06": -17.4, "DD-PBE0": -17.5, "r²SCAN's_slowest_and_fastest_cells": [-18.0, -16.3]}, "400 °C": {"r²SCAN": -3.7, "r²SCAN+rVV10": -3.7, "PBEsol": -1.9, "HSE06": -3.8, "DD-PBE0": -3.9, "r²SCAN's_slowest_and_fastest_cells": [-4.2, -3.2]}}, "by_cell": {"cell 1": {"search": "13 paths that a learned potential proposed, 212 pulls and 9 bands met 127 sites and 55 converged saddles, in 9,095 force calls, of which the last 3,896 gained little or nothing.", "r²SCAN": {"first_site": {"film's_bonds_changed": {"broken": {"Ca–O": 4}, "made": {"Ca–O": 2}}, "neighbours_Å": "O 1.96, O 1.98, O 1.99, O 2.06", "guest's_Bader_charge_e": 1.35, "cell's_moment_μB": 3.0, "guest's_Hirshfeld_moment_μB": 2.66, "highest_filled_level": {"over_the_film's_valence_edge_eV": 0.47, "share_on_the_guest": 0.85}, "lowest_empty_level": {"over_the_film's_valence_edge_eV": 2.53, "share_on_the_guest": 0.85}, "film's_strain_energy_eV": 3.29}, "highest_top": {"distance_from_the_lowest_site_Å": 8.9, "film's_bonds_changed_since_then": {"broken": {"Ca–O": 4, "Mg–O": 1}, "made": {"Ca–O": 5, "Mg–O": 2}}, "neighbours_Å": "O 1.80, O 1.84, O 2.12, Ca 3.29", "guest's_Bader_charge_e": 1.31, "cell's_moment_μB": 3.0, "guest's_Hirshfeld_moment_μB": 2.62, "highest_filled_level": {"over_the_film's_valence_edge_eV": -0.03, "share_on_the_guest": 0.82}, "lowest_empty_level": {"over_the_film's_valence_edge_eV": 1.88, "share_on_the_guest": 0.78}, "film's_strain_energy_eV": 4.3, "atoms_within_3.6_Å_of_the_guest_xyz": "O 0.19 1.71 -0.54; O -0.27 -1.51 1.00; O -0.53 -1.46 -1.44; Si -0.44 -2.58 -0.26; O -2.66 0.60 0.05; Mg -0.30 1.50 -2.49; O 2.76 -0.65 -1.06; O 2.60 0.04 1.56; O 0.44 0.23 3.19; Ca -2.13 0.84 2.37; Si 0.15 3.31 -0.40; Mg 0.04 -1.90 2.82; Ca 1.45 -1.75 -2.64; O 1.19 0.48 -3.24; Si 1.91 0.85 2.81; O -2.14 0.81 -2.66; Si 3.39 -0.84 0.40"}, "hops": [{"neighbours_at_the_top_Å": "O 1.97, O 2.03, O 2.05, O 2.40", "next_site_eV": 0.45, "guest_moves_Å": 2.9, "film's_largest_move_Å": 1.2, "lesser_sites_passed": 2}, {"top_eV": 1.83, "neighbours_at_the_top_Å": "O 1.97, O 1.98, O 2.05, O 2.22, Si 2.34, O 2.41", "next_site_eV": 0.97, "neighbours_there_Å": "O 1.98, O 2.00, O 2.08, O 2.16, O 2.21", "guest_moves_Å": 3.4, "film's_largest_move_Å": 1.8, "lesser_sites_passed": 4}, {"top_eV": 1.29, "neighbours_at_the_top_Å": "O 1.88, O 1.90, O 2.08", "next_site_eV": 0.83, "neighbours_there_Å": "O 1.90, O 1.96, O 1.97, O 2.07", "guest_moves_Å": 1.9, "film's_largest_move_Å": 0.8, "lesser_sites_passed": 1}, {"top_eV": 2.17, "neighbours_at_the_top_Å": "O 1.80, O 1.84, O 2.12, Ca 3.29", "next_site_eV": 1.6, "neighbours_there_Å": "O 1.85, O 1.91, O 1.94, O 2.07, Ca 3.04", "guest_moves_Å": 2.1, "film's_largest_move_Å": 1.0}, {"top_eV": 2.02, "neighbours_at_the_top_Å": "O 1.85, O 1.89, O 1.92, Ca 3.07", "next_site_eV": 1.8, "neighbours_there_Å": "O 1.87, O 1.95, O 2.10, O 2.11", "guest_moves_Å": 1.5, "film's_largest_move_Å": 1.8}], "film's_bonds_changed_at_the_end": {"broken": {"Ca–O": 6, "Mg–O": 1}, "made": {"Ca–O": 4, "Mg–O": 1}}, "lasting_change_in_the_film_eV": 0.0}}, "cell 2": {"search": "251 pulls and 12 bands met 157 sites and 16 converged saddles, in 10,480 force calls, of which the last 4,258 gained little or nothing.", "r²SCAN": {"lowest_site": {"film's_bonds_changed": {"broken": {"Ca–O": 12, "Mg–O": 7, "Si–O": 1}, "made": {"Ca–O": 14, "Mg–O": 9, "Si–O": 1}}, "neighbours_Å": "O 1.86, O 1.96, O 1.98, O 2.13", "guest's_Bader_charge_e": 1.33, "cell's_moment_μB": 3.0, "guest's_Hirshfeld_moment_μB": 2.62, "highest_filled_level": {"share_on_the_guest": 0.81}, "lowest_empty_level": {"over_the_film's_valence_edge_eV": 3.18}, "film's_strain_energy_eV": 3.51}, "highest_top": {"distance_from_the_lowest_site_Å": 7.9, "film's_bonds_changed_since_then": {"broken": {"Ca–O": 10, "Mg–O": 7, "Si–O": 1}, "made": {"Ca–O": 12, "Mg–O": 5, "Si–O": 1}}, "neighbours_Å": "O 1.83, O 1.98, O 2.15, O 2.29", "guest's_Bader_charge_e": 1.27, "cell's_moment_μB": 3.0, "guest's_Hirshfeld_moment_μB": 2.59, "lowest_empty_level": {"over_the_film's_valence_edge_eV": 1.04, "share_on_the_guest": 0.86}, "film's_strain_energy_eV": 2.54}, "hops": [{"neighbours_at_the_top_Å": "O 1.91, O 1.94, O 2.00, O 2.15", "guest_moves_Å": 2.6, "film's_largest_move_Å": 3.1, "lesser_sites_passed": 2}, {"neighbours_at_the_top_Å": "O 2.06, O 2.12, O 2.15, O 2.15, O 2.26", "neighbours_there_Å": "O 1.98, O 2.00, O 2.11, O 2.14, O 2.21", "guest_moves_Å": 5.1, "film's_largest_move_Å": 1.2, "lesser_sites_passed": 6}, {"neighbours_at_the_top_Å": "O 1.99, O 2.02, O 2.11, O 2.11, O 2.24", "guest_moves_Å": 0.2, "film's_largest_move_Å": 2.1}, {"neighbours_at_the_top_Å": "O 1.83, O 1.98, O 2.15, O 2.29", "neighbours_there_Å": "O 1.88, O 2.02, O 2.09, O 2.09, O 2.40", "guest_moves_Å": 3.0, "film's_largest_move_Å": 0.9}, {"neighbours_at_the_top_Å": "O 1.93, O 1.96, O 2.05, O 2.26", "neighbours_there_Å": "O 1.89, O 1.94, O 1.99, O 2.12", "guest_moves_Å": 1.6, "film's_largest_move_Å": 1.7}, {"neighbours_at_the_top_Å": "O 1.90, O 2.03, O 2.11, O 2.25, O 2.51", "neighbours_there_Å": "O 1.98, O 2.06, O 2.10, O 2.12, O 2.18", "guest_moves_Å": 1.8, "film's_largest_move_Å": 0.6}], "film's_bonds_changed_at_the_end": {"broken": {"Ca–O": 10, "Mg–O": 5, "Si–O": 1}, "made": {"Ca–O": 11, "Mg–O": 5}}, "lasting_change_in_the_film_eV": -1.37}}}, "run_times": ["further relaxations at one charge, in r²SCAN at the searches' cutoff, in our DFT code, 2 runs (111 atoms): 160 to 164 s each on one H200.", "a stretch of the search for hops, in r²SCAN at the searches' cutoff, in our DFT code, 3 runs (111 atoms): 1,039 to 3,464 s each on one H200.", "searches for saddles and their ends with a learned potential, and not DFT, 2 runs (111 atoms): 447 to 457 s each on one shared H100.", "saddles from proposed paths, in r²SCAN at the searches' cutoff, in our DFT code (111 atoms): 645 s on one H200.", "bands that could complete a lower chain, in r²SCAN at the searches' cutoff, in our DFT code, 2 runs (111 atoms): 56 to 92 s each on one H100.", "single points in r²SCAN, with the search for lower states, in our DFT code, 8 runs (110 to 111 atoms): 95 to 795 s each on 8 vCPUs (AMD EPYC).", "single points in r²SCAN, then r²SCAN+rVV10, then PBEsol, with the search for lower states, in our DFT code, 5 runs (111 atoms): 172 to 379 s each on 8 vCPUs (AMD EPYC).", "single points in HSE06, then DD-PBE0, with the search for lower states, in our DFT code, 5 runs (111 atoms): 31 to 58 s each on one H200.", "relaxations of the film with the guest taken out, in r²SCAN at the searches' cutoff, in our DFT code, 2 runs (110 atoms): 148 to 172 s each on 4 vCPUs (AMD EPYC)."]}